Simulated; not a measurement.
{"formula": "ZnS", "space_group": "P3m1", "property": "relaxed structure and formation energy", "method": {"name": "r²SCAN", "program": "dft", "known_error": "On compounds other than oxides and halides in our tests, it missed measured formation enthalpies by 0.06 eV per atom and volumes by 1.6% on average. Its competing phases and elements may have used any of our builds. Put on one zero, their energies agreed within 0.13 meV per atom in nine of ten, but about one magnetic run in fifty ended in another state."}, "notes": ["A learned potential took the relaxation's first steps, and DFT finished it. No distortion of lower symmetry was looked for, except any that an order of spins or orbitals brings, so the crystal may be unstable against one.", "The hull is built from a list of measured and predicted phases of these elements, in the same method. Most of those were relaxed by a learned potential and then loosely by DFT, which in a few left the potential's cell as it was.", "A label such as Zn1 counts that element's sites, in the structure's order.", "The formation energy is relative to hcp Zn and orthorhombic S₈.", "The gap in r²SCAN is typically 20 to 30% too narrow, by our tests."], "values": {"formation_energy_eV_per_atom": -0.981, "energy_above_hull_meV_per_atom": 0, "cohesive_energy_eV_per_atom": 3.19, "band_gap_eV": 2.71, "gap_is_direct": true, "least_direct_gap_eV": 2.71, "density_g_per_cm3": 4.13, "volume_Å3_per_atom": 19.58, "magnetic_order": "none", "dimensions_of_bonding": 3, "is_polar": true, "nearest_neighbours_Å": {"Zn–S": 2.33}, "neighbours": {"Zn1, Zn2, Zn3, Zn4, Zn5, Zn6, Zn7, Zn8, Zn9, Zn10, Zn11, Zn12, Zn13, Zn14, Zn15, Zn16, Zn17, Zn18, Zn19, Zn20, Zn21, Zn22, Zn23 and Zn24": "4 S at 2.33 to 2.34 Å [ZnS₄ tetrahedron]", "S1, S2, S3, S4, S5, S6, S7, S8, S9, S10, S11, S12, S13, S14, S15, S16, S17, S18, S19, S20, S21, S22, S23 and S24": "4 Zn at 2.33 to 2.34 Å"}, "shortest_distances_of_other_pairs_Å": {"Zn–Zn": 3.81}, "lowest_mixture_of_other_formulas": [{"formula": "ZnS2", "space_group": "Pa-3", "share_of_atoms": 0.75, "formation_energy_eV_per_atom": -0.51, "structure_is_from": "the Materials Project"}, {"formula": "Zn", "share_of_atoms": 0.25}], "energy_above_that_mixture_meV_per_atom": -599}, "measured": ["Measured on ZnS (sphalerite, F-43m): band gap 3.6 eV (at Γ).", "Measured on ZnS (zincblende, F-43m): band gap 3.66 eV (300 K).", "Measured on ZnS (phase not stated): band gap 3.6 eV (bulk).", "Measured on ZnS (sphalerite, F-43m): band gap 3.54 eV (298 K).", "Measured on ZnS (sphalerite, F-43m): band gap 3.6 eV.", "Measured on ZnS (phase not stated): cohesive energy 3.16 eV per atom.", "Measured on ZnS (phase not stated): cohesive energy 145.8 kcal/mol.", "Measured on ZnS (phase not stated): cohesive energy 3.18 eV per atom (heats of formation).", "Measured on ZnS (wurtzite, P63mc): density 4 g/cm³.", "Measured on ZnS (phase not stated): density 4.1 g/cm³ (Ag-activated, small amount).", "Measured on ZnS (phase not stated): density 4.079 g/cm³ (300 K).", "Measured on ZnS (phase not stated): formation enthalpy -205.6 kJ/mol, or -1.065 eV/atom (298 K).", "Measured on ZnS (phase not stated): formation enthalpy -202.9 kJ/mol (298 K).", "Measured on ZnS (16-layer polytype, P63mc): volume 19.78 Å³/atom (diffraction).", "Measured on ZnS (8-layer polytype, P63mc): volume 19.71 Å³/atom (diffraction)."], "structure": {"cell": {"a": 3.811, "c": 74.721}, "sites": [["Zn", "1a", 0, 0, 0], ["Zn", "1a", 0, 0, 0.0834], ["Zn", "1a", 0, 0, 0.2083], ["Zn", "1a", 0, 0, 0.3333], ["Zn", "1a", 0, 0, 0.4167], ["Zn", "1a", 0, 0, 0.5417], ["Zn", "1a", 0, 0, 0.6667], ["Zn", "1a", 0, 0, 0.8333], ["Zn", "1b", "1/3", "2/3", 0.0417], ["Zn", "1b", "1/3", "2/3", 0.1667], ["Zn", "1b", "1/3", "2/3", 0.2916], ["Zn", "1b", "1/3", "2/3", 0.4584], ["Zn", "1b", "1/3", "2/3", 0.5833], ["Zn", "1b", "1/3", "2/3", 0.7083], ["Zn", "1b", "1/3", "2/3", 0.7917], ["Zn", "1b", "1/3", "2/3", 0.9167], ["Zn", "1c", "2/3", "1/3", 0.125], ["Zn", "1c", "2/3", "1/3", 0.25], ["Zn", "1c", "2/3", "1/3", 0.375], ["Zn", "1c", "2/3", "1/3", 0.5], ["Zn", "1c", "2/3", "1/3", 0.625], ["Zn", "1c", "2/3", "1/3", 0.75], ["Zn", "1c", "2/3", "1/3", 0.875], ["Zn", "1c", "2/3", "1/3", 0.9584], ["S", "1a", 0, 0, 0.0312], ["S", "1a", 0, 0, 0.1146], ["S", "1a", 0, 0, 0.2396], ["S", "1a", 0, 0, 0.3645], ["S", "1a", 0, 0, 0.448], ["S", "1a", 0, 0, 0.5729], ["S", "1a", 0, 0, 0.6979], ["S", "1a", 0, 0, 0.8646], ["S", "1b", "1/3", "2/3", 0.073], ["S", "1b", "1/3", "2/3", 0.1979], ["S", "1b", "1/3", "2/3", 0.3229], ["S", "1b", "1/3", "2/3", 0.4896], ["S", "1b", "1/3", "2/3", 0.6146], ["S", "1b", "1/3", "2/3", 0.7395], ["S", "1b", "1/3", "2/3", 0.8229], ["S", "1b", "1/3", "2/3", 0.9479], ["S", "1c", "2/3", "1/3", 0.1563], ["S", "1c", "2/3", "1/3", 0.2812], ["S", "1c", "2/3", "1/3", 0.4063], ["S", "1c", "2/3", "1/3", 0.5313], ["S", "1c", "2/3", "1/3", 0.6562], ["S", "1c", "2/3", "1/3", 0.7813], ["S", "1c", "2/3", "1/3", 0.9062], ["S", "1c", "2/3", "1/3", 0.9896]], "relaxed_in": "r²SCAN", "before_relaxation": {"source": "a calculated one from the Materials Project", "space_group": "P3m1", "cell": {"a": 3.808, "c": 74.708}, "sites": [["Zn", "1a", 0, 0, 0], ["Zn", "1a", 0, 0, 0.0834], ["Zn", "1a", 0, 0, 0.2084], ["Zn", "1a", 0, 0, 0.3333], ["Zn", "1a", 0, 0, 0.4168], ["Zn", "1a", 0, 0, 0.5418], ["Zn", "1a", 0, 0, 0.6668], ["Zn", "1a", 0, 0, 0.8334], ["Zn", "1b", "1/3", "2/3", 0.0417], ["Zn", "1b", "1/3", "2/3", 0.1667], ["Zn", "1b", "1/3", "2/3", 0.2917], ["Zn", "1b", "1/3", "2/3", 0.4584], ["Zn", "1b", "1/3", "2/3", 0.5834], ["Zn", "1b", "1/3", "2/3", 0.7084], ["Zn", "1b", "1/3", "2/3", 0.7917], ["Zn", "1b", "1/3", "2/3", 0.9167], ["Zn", "1c", "2/3", "1/3", 0.125], ["Zn", "1c", "2/3", "1/3", 0.25], ["Zn", "1c", "2/3", "1/3", 0.375], ["Zn", "1c", "2/3", "1/3", 0.5001], ["Zn", "1c", "2/3", "1/3", 0.6251], ["Zn", "1c", "2/3", "1/3", 0.75], ["Zn", "1c", "2/3", "1/3", 0.875], ["Zn", "1c", "2/3", "1/3", 0.9584], ["S", "1a", 0, 0, 0.0312], ["S", "1a", 0, 0, 0.1146], ["S", "1a", 0, 0, 0.2396], ["S", "1a", 0, 0, 0.3645], ["S", "1a", 0, 0, 0.448], ["S", "1a", 0, 0, 0.573], ["S", "1a", 0, 0, 0.698], ["S", "1a", 0, 0, 0.8646], ["S", "1b", "1/3", "2/3", 0.073], ["S", "1b", "1/3", "2/3", 0.1979], ["S", "1b", "1/3", "2/3", 0.3229], ["S", "1b", "1/3", "2/3", 0.4896], ["S", "1b", "1/3", "2/3", 0.6146], ["S", "1b", "1/3", "2/3", 0.7396], ["S", "1b", "1/3", "2/3", 0.823], ["S", "1b", "1/3", "2/3", 0.948], ["S", "1c", "2/3", "1/3", 0.1562], ["S", "1c", "2/3", "1/3", 0.2812], ["S", "1c", "2/3", "1/3", 0.4063], ["S", "1c", "2/3", "1/3", 0.5313], ["S", "1c", "2/3", "1/3", 0.6563], ["S", "1c", "2/3", "1/3", 0.7813], ["S", "1c", "2/3", "1/3", 0.9062], ["S", "1c", "2/3", "1/3", 0.9896]]}}, "notes_on_the_results": {"notes": ["Through its 4 S, each Zn shares corners with 12 Zn (Zn–S–Zn 109 to 110°).", "Another structure of this formula, a measured one (COD 9000107) in space group F-43m, lies 1 meV per atom below the crystal, which counts as a tie, and has nearly the same volume.", "No moments survive from a start with parallel spins.", "The band gap is direct, at Γ."]}, "run_times": {"relaxation_and_ground_state": ["The learned potential PET-MAD, first guess at the structure, which DFT may not use (48 atoms): 16 s on 4 vCPUs (AMD EPYC).", "r²SCAN single point, 2 runs (48 atoms): 21 s (100 k-points) and 42 s (36 k-points, spin-polarised) on 16 vCPUs.", "r²SCAN relaxation (48 atoms, 36 k-points, 3 steps): 27 s on 16 vCPUs (Intel Xeon).", "r²SCAN single point with band energies, 2 runs (48 atoms, 36 k-points): 37 s (bands at 8 k-points) and 44 s (bands at 28 k-points) on 16 vCPUs (Intel Xeon).", "Together these used 47 vCPU-minutes."]}}